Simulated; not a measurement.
{"formula": "C14H13CoNO7", "space_group": "P-1", "property": "effective masses", "method": {"name": "r²SCAN+rVV10 without spin–orbit coupling or phonons, as the bare bands' conductivity masses, averaged over each edge's carriers at 300 K", "program": "The DFT code and BoltzTraP2 26.3.1"}, "notes": ["A carrier's mass is the harmonic mean over directions.", "The distance to the next band is the least at one k-point, among the states within 0.1 eV of the edge.", "A density-of-states mass is that of one band with both spins which would hold as many carriers.", "The moments are held in their order, which a real crystal may have lost at 300 K. Another order, even of nearly the same energy, can halve or double a heavy mass.", "Values are capped at 50 mₑ. A heavier mass is only rough, and the interpolation's noise can make it far too light.", "Coordinates of k are in the reciprocal axes of the conventional cell.", "The remaining notes are on the crystal's structure and ground state.", "Without a U, the gap in r²SCAN+rVV10 of a compound with moments on an open d shell can be several times too narrow.", "r²SCAN+rVV10 can choose the wrong magnetic order, or give one to a crystal that really has none."], "caution": "Some of these results are doubtful; see the notes after them.", "structure": {"cell": {"a": 4.633, "b": 9.687, "c": 14.812, "alpha": 100.91, "beta": 92.53, "gamma": 95.93}, "sites": [["N", "2i", 0.1142, 0.2894, 0.2683], ["H", "2i", 0.0733, 0.1313, 0.5241], ["H", "2i", 0.0509, 0.4031, 0.6121], ["H", "2i", 0.2137, 0.9329, 0.4307], ["H", "2i", 0.1924, 0.9215, 0.885], ["H", "2i", 0.2592, 0.4968, 0.2643], ["H", "2i", 0.2521, 0.3664, 0.9033], ["H", "2i", 0.3152, 0.7332, 0.3206], ["H", "2i", 0.3519, 0.1365, 0.1994], ["H", "2i", 0.3839, 0.5753, 0.5454], ["H", "2i", 0.4199, 0.9357, 0.0428], ["H", "2i", 0.4688, 0.3925, 0.0632], ["H", "2i", 0.4988, 0.3146, 0.2032], ["H", "2i", 0.5125, 0.7324, 0.4105], ["Co", "2i", 0.2366, 0.1184, 0.6948], ["C", "2i", 0.0557, 0.8119, 0.695], ["C", "2i", 0.1145, 0.4302, 0.2975], ["C", "2i", 0.0557, 0.5163, 0.6343], ["C", "2i", 0.0958, 0.7876, 0.079], ["C", "2i", 0.1009, 0.8546, 0.9302], ["C", "2i", 0.1516, 0.2375, 0.0995], ["C", "2i", 0.1525, 0.3068, 0.951], ["C", "2i", 0.2244, 0.8092, 0.1754], ["C", "2i", 0.2248, 0.8649, 0.0182], ["C", "2i", 0.2723, 0.3208, 0.0403], ["C", "2i", 0.2449, 0.7569, 0.6262], ["C", "2i", 0.2382, 0.6124, 0.5976], ["C", "2i", 0.2994, 0.2415, 0.1926], ["C", "2i", 0.4564, 0.8505, 0.585], ["O", "2i", 0.0353, 0.8662, 0.4205], ["O", "2i", 0.0287, 0.9388, 0.7263], ["O", "2i", 0.0691, 0.7653, 0.2356], ["O", "2i", 0.3735, 0.2085, 0.4699], ["O", "2i", 0.4814, 0.8681, 0.1913], ["O", "2i", 0.4614, 0.984, 0.6061], ["O", "2i", 0.508, 0.7144, 0.3431]], "relaxed_in": "r²SCAN+rVV10", "starting_structure": "a measured one from the Crystallography Open Database"}, "values": {"electron_mass_mₑ": 3.2, "electron_masses_by_direction_mₑ": {"at 3° from a": 1.2, "at 3° from b": 8.7, "normal to the ab plane": "over 50"}, "electron_density_of_states_mass_mₑ": 2.9, "effective_density_of_conduction_states_at_300_K_per_cm3": 1.2e+20, "conduction_bottom_at": "zone-boundary point k = (0, 0, 0.5)", "distance_to_the_next_conduction_band_of_its_spin_eV": 0.02, "distance_to_the_conduction_bottom_of_the_other_spin_eV": 0.03, "hole_mass_mₑ": "over 50", "hole_masses_by_direction_mₑ": {"at 3° from a": 35, "at 10° from b": "over 50", "at 10° from the normal to the ab plane": "over 50"}, "hole_density_of_states_mass_mₑ": 11, "effective_density_of_valence_states_at_300_K_per_cm3": 9.1e+20, "valence_top_at": "zone-boundary point k = (0.5, −0.5, 0.5)", "distance_to_the_next_valence_band_of_its_spin_eV": 0.0, "distance_to_the_valence_top_of_the_other_spin_eV": 0.84}, "ground_state": {"method": "r²SCAN+rVV10", "program": "dft", "energy_above_hull_meV_per_atom": 160, "magnetic_order": "ferromagnetic", "kind_of_order_is_decided_in_this_method": false}, "notes_on_the_results": {"notes": ["Electrons, whose edge lies at the zone-boundary point k = (0, 0, 0.5): 1.24 mₑ at 3° from a, 8.67 at 3° from b and 130 normal to the ab plane, with a harmonic mean of 3.23. Their density-of-states mass, that of one band with both spins which would hold as many carriers as all their valleys do, is 2.88 mₑ. At the edge's own wavevector, the next band of its spin lies 0.11 eV higher. Among the states within 0.1 eV of the edge, that vertical distance falls to about 0.02 eV. The other spin's edge lies about 0.03 eV higher.", "Holes, whose edge lies at the zone-boundary point k = (0.5, −0.5, 0.5): 34.8 mₑ at 3° from a, 130 at 10° from b and 290 at 10° from the normal to the ab plane, with a harmonic mean of 75. Their density-of-states mass, that of one band with both spins which would hold as many carriers as all their valleys do, is 11.0 mₑ. At the edge's own wavevector, the next band of its spin lies 0.02 eV lower. Among the states within 0.1 eV of the edge, that vertical distance falls to zero. The other spin's edge lies about 0.84 eV lower.", "HSE06 puts the valence top at zone-boundary point k = (0.5, −0.5, 0), so the holes' masses may differ from these.", "The gap of these bands, 1.23 eV, is well under HSE06's, 3.06, but HSE06 can overstate the gaps of such compounds, so either may be the nearer.", "The remaining notes are on the crystal's structure and ground state.", "The magnetic order is undecided, since the lowest states are too close to rank with confidence."], "on_the_method": {"known_error": "We have no test on magnets or on bands as narrow as its electrons' and holes', whose masses depend strongly on the functional, and whose real carriers often hop as small polarons."}}, "run_times": {"this_property": ["r²SCAN+rVV10 single point with band energies, 4 runs (72 atoms, 96 k-points, spin-polarised): from 2.4 min (bands at 55 k-points) to 4.3 min (bands at 320 k-points) on 16 vCPUs (AMD EPYC), summing to 14 min.", "BoltzTraP2, band interpolation and Boltzmann transport (72 atoms, 10 bands, 206 irreducible k-points): 3 s on 4 vCPUs (AMD EPYC).", "Together these used 3.8 vCPU-hours."]}}